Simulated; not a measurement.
{"formula": "Ca2CuZn2As3", "space_group": "P6_3/mmc", "property": "large polarons", "method": {"name": "r²SCAN, by Fröhlich's model and Feynman's solution of it, from the band masses, the Born charges and the vibrations at Γ", "program": "dft", "known_error": "In our tests on six simple semiconductors and halides, the electrons' coupling lay within 20% of the value that follows from measurements in five (listed by Devreese, arXiv:cond-mat/0004497) and was half of it in CuCl (whose measured phonon we took from memory), and holes, edges of d or f bands and compounds of Pb, Bi or Po weren't tested."}, "notes": ["Spin–orbit coupling is left out. Where an edge is made of the levels of As, other than s levels, it can change that carrier's mass severalfold, and the other values change with the mass.", "Masses are in electron masses, at the polar phonons' energy from each band edge, and α is the Fröhlich coupling. The model leaves out short-range forces, which can trap a carrier whatever its α.", "Here k is in the reciprocal vectors of the cell that is given."], "caution": "Some of these results are doubtful; see the notes after them.", "values": {"electron_frohlich_coupling": 0.397, "electron_polaron_binding_meV": 11, "electron_polaron_mass_m_e": 0.19, "hole_frohlich_coupling": 0.414, "hole_polaron_binding_meV": 12, "hole_polaron_mass_m_e": 0.3, "mean_longitudinal_polar_phonon_meV": 28}, "structure": {"cell": {"a": 4.153, "c": 21.88}, "sites": [["Ca", "4e", 0, 0, 0.1595], ["Cu", "2c", "1/3", "2/3", 0.25], ["Zn", "4f", "1/3", "2/3", 0.542], ["As", "2d", "1/3", "2/3", 0.75], ["As", "4f", "1/3", "2/3", 0.0766]], "relaxed_in": "r²SCAN", "starting_structure": "a calculated one, made by putting other elements into a structure from the Materials Project or the Crystallography Open Database and relaxing it with the learned potential PET-OMat"}, "ground_state": {"method": "r²SCAN", "program": "dft", "energy_above_hull_meV_per_atom": 0, "magnetic_order": "none"}, "notes_on_the_results": {"notes": ["ε∞ is 11.45 and ε₀ is 19.1, and 1/ε∞ − 1/ε₀, as a mean over directions, is 0.0351. The longitudinal polar modes that screen most lie at about 28 meV.", "Electrons, at Γ: the conductivity mass is 0.18, and α uses ⟨√m⟩² = 0.23, over 2 bands. Summed over the polar modes, α is 0.40, and with a mean phonon of 28 meV the length √(ħ/2mω) is 24.2 Å. The polaron is bound by 11.3 meV, and its mass is 0.19. With the band's anisotropy, the coupling is taken to add to the polaron's mass as α = 0.57 would in a round band. By direction and band, the masses run from about 0.11 to 3.0 or more, so one mass stands for them only roughly. Another valley at a point near k = (0.5, 0, 0.04), 0.14 eV further from the gap, is left out.", "Holes, at Γ: the conductivity mass is 0.27, and α uses ⟨√m⟩² = 0.27, over 2 bands. Summed over the polar modes, α is 0.41, and with a mean phonon of 28 meV the length √(ħ/2mω) is 22.4 Å. The polaron is bound by 11.8 meV, and its mass is 0.30. With the band's anisotropy, the coupling is taken to add to the polaron's mass as α = 0.47 would in a round band. By direction and band, the masses run from about 0.073 to 1.1 or more, so one mass stands for them only roughly.", "With so narrow a calculated gap, ε∞ and a light band's mass can be far off, and the polarons' values with them.", "The remaining notes are on the crystal's structure and ground state.", "In r²SCAN, a gap as narrow as this crystal's is often half the real one, or less."]}, "run_times": {"this_property": ["r²SCAN DFPT Γ-point phonons, permittivity and Born charges with their ground state (16 atoms, 162 k-points, 392-point k-mesh for the density and further k-points of its own for the field's response): 4.0 min on 16 vCPUs (Intel Xeon).", "r²SCAN single point with band energies (16 atoms, 128 k-points, bands at 42 k-points): 12 s on 16 vCPUs (Intel Xeon).", "r²SCAN single point with band energies, 3 runs (16 atoms, 128 k-points): from 31 s (bands at 15 k-points) to 42 s (bands at 19 k-points) on 4 vCPUs (Intel Xeon), summing to 1.8 min.", "Together these used 75 vCPU-minutes."]}}